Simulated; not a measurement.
{"material": "amorphous SiO₂/largely crystalline HfO₂ with an oxide layer of 50% Dy and 50% Ge", "family": "dipole layers between amorphous silica and largely crystalline hafnia", "design": {"dopant": "Ge", "codopant": "Dy", "share": 50}, "added_cations_1e14_per_cm2": {"Dy": 3.63, "Ge": 3.63}, "method": "Learned potentials made this structure. NEP89 quenched the two films, and PET-MAD relaxed them, and then, with every mass set to 25 u, melted the middle of the stack at 5000 K, held it at 3200 K for 4.5 ps, cooled it to 1400 K in 9 ps and then to 100 K, and relaxed it. r²SCAN in our DFT code at 500 eV (PAW, Γ point, dipole correction) then relaxed it for up to 12 steps, towards 0.12 eV/Å. Atoms tagged 0 stayed where the potentials put them, and those tagged 2 moved as one body. The undoped stacks' and crystalline oxides' values were calculated beforehand in our DFT code, with the same PAW files. A threshold shift is the vacuum step of a blank, which is the same stack with a layer of HfO₂, less this stack's. The learned potential is poor for open 4f shells, so it melted Y in place of Dy, and only the DFT relaxation tells the two apart. There Dy is trivalent, with its 4f electrons held in the core, so their levels are left out of the gap.", "check_against_measurements": "This method missed its check: for six elements, differences between mean shifts were 0.32 V off, where 0.25 was allowed and predicting no change gives 0.44. That supports a large change's direction, and not its size. The other quantities are unchecked. Measured with Dy alone, in other stacks: about −0.25 V from a 1 nm cap, of which an unknown share reached the interface (Van Elshocht et al., Journal of Vacuum Science and Technology B 27, 209, 2009). No measured shift was compared for Ge.", "limits": "There is no silicon channel, gate metal or fixed charge, and the layer was put at the interface by hand. The potentials have no explicit long-range electrostatics. PET-MAD's energies favour large dipoles more than r²SCAN's do, so it probably exaggerates differences between layers. The slab's free faces can set its gap. The melt's height is fixed by an assumed volume for each oxide, which the added thickness mostly repeats.", "note": "This is one small glass. Its step scatters from glass to glass by 0.6 to 1.2 V, depending on the layer, so only the mean of many is a prediction. A state's shares are as our DFT code divides it among the atoms, and another division would give other shares.", "caution": "Some of these results are doubtful; see the notes after them.", "zero_of_the_shifts": "The blank only adds HfO₂ to HfO₂, which should shift nothing, yet its vacuum step lies 0.26 ± 0.05 V from that of the stack with no layer, for an unknown cause. So the zero of these shifts is unsure by about that much, and those from the blank were mostly more negative than the measured ones. This layer's mean shift is negative from the blank and positive from the stack with no layer, so the calculation doesn't show which way it moves a threshold.", "threshold_shift_of_all_cells_V": {"mean": -0.188, "standard_error": 0.068, "cells": 127, "mean_from_the_stack_with_no_layer": 0.074}, "r2SCAN": {"vacuum_step_hafnia_less_silica_eV": -3.336, "slab_gap_eV": 2.951, "highest_filled_state_shares": {"O": 0.95, "Si": 0.03, "Hf": 0.0, "Ge": 0.0, "Dy": 0.02}, "lowest_empty_state_shares": {"O": 0.4, "Si": 0.0, "Hf": 0.6, "Ge": 0.0, "Dy": 0.0}, "threshold_shift_V": 1.44, "largest_force_left_eV_per_angstrom": 0.05, "dopants": {"Dy": {"effective_coordination_number": 4.49, "oxygen_bond_angstrom": 2.203, "share_of_its_oxygens_on_Si": 0.41, "share_of_its_oxygens_on_Hf": 0.41}, "Ge": {"effective_coordination_number": 4.25, "oxygen_bond_angstrom": 1.794, "share_of_its_oxygens_on_Si": 0.29, "share_of_its_oxygens_on_Hf": 0.59}}, "Si_O_Si_bridges": 42, "oxygens_on_one_Si": 12, "O_O_bonds": 0}, "structure_from_the_learned_potentials": {"cell_angstrom": [10.5, 10.5, 29.0], "elements": "O O O O Si Si O Si Si Si Si O O Si O O O O Si O O O Si O O O Si Si O Si Si Si Si O O O O Si O O O Si O Si O O O O Si O O O O O O Si Si O Si O O O O O Si O O O O Si O O Hf O O O O O O O O O O O O O O Hf O Hf O Hf O O Hf O O O O O Hf Hf O Hf O O O O O Hf O Hf Hf Hf O Hf O Hf O Hf O O O O O O Hf Hf Hf O Hf O O O Hf Hf Hf O O O O Hf Hf O O Ge O O O O O O O Dy Ge O O O Ge Dy Dy O O O Dy Ge", "tags": "1110011010111111010010010010010001010111011110111000001101001110101001011121111211222112221122121211212122222221122212121212111222121121211211121111111111111111111111", "positions_angstrom": [[3.298, 3.784, 14.901], [0.771, 6.031, 13.66], [8.999, 4.23, 18.211], [1.158, 9.436, 7.218], [10.282, 9.322, 8.024], [6.762, 5.873, 12.392], [6.001, 0.749, 17.934], [3.871, 9.848, 6.532], [10.473, 2.211, 13.042], [7.702, 5.45, 6.484], [3.958, 0.174, 9.447], [4.111, 6.997, 10.93], [1.072, 5.356, 11.093], [10.355, 5.9, 14.942], [6.501, 9.554, 12.619], [8.943, 2.58, 12.516], [6.388, 6.367, 6.285], [9.278, 1.128, 10.423], [8.786, 3.986, 8.877], [4.925, 8.612, 6.362], [10.321, 4.338, 9.157], [4.45, 1.598, 8.854], [5.206, 7.167, 7.045], [5.149, 9.993, 10.292], [5.641, 7.363, 8.61], [8.546, 9.056, 5.444], [3.938, 6.7, 12.542], [4.771, 2.083, 7.341], [7.656, 3.997, 5.75], [1.294, 4.402, 9.799], [1.164, 9.407, 5.606], [3.706, 4.853, 7.941], [9.131, 0.048, 5.847], [4.762, 5.012, 9.184], [3.899, 6.18, 7.005], [8.025, 3.474, 10.193], [9.299, 10.493, 7.477], [8.213, 2.145, 11.098], [7.734, 9.585, 10.268], [5.408, 6.469, 13.147], [9.624, 7.906, 7.564], [9.272, 10.0, 10.683], [3.052, 5.335, 12.692], [6.509, 10.214, 11.164], [3.345, 2.249, 12.57], [0.422, 7.996, 5.198], [1.951, 3.024, 10.368], [6.58, 6.174, 10.791], [5.273, 6.41, 9.89], [3.931, 3.467, 7.109], [6.352, 2.299, 7.208], [4.395, 0.877, 6.298], [0.125, 0.099, 5.141], [2.744, 9.601, 5.348], [8.559, 9.355, 16.195], [2.28, 1.786, 11.392], [9.46, 7.758, 5.928], [9.496, 9.545, 12.201], [7.792, 2.586, 6.555], [8.871, 6.288, 5.708], [6.763, 4.302, 12.676], [6.819, 1.351, 11.333], [8.019, 6.652, 12.997], [8.246, 1.367, 5.565], [3.657, 2.33, 14.181], [8.867, 2.793, 7.766], [0.906, 1.296, 12.089], [2.251, 5.004, 8.639], [7.91, 5.144, 8.089], [1.467, 5.017, 12.62], [3.472, 9.816, 8.12], [10.362, 9.391, 9.624], [1.81, 2.302, 18.342], [3.092, 7.665, 18.389], [1.496, 9.511, 23.856], [6.068, 7.78, 18.249], [0.459, 7.907, 17.703], [6.349, 4.3, 18.323], [3.242, 5.873, 20.101], [6.738, 6.013, 23.859], [0.584, 6.182, 19.686], [3.633, 4.496, 17.711], [1.81, 7.761, 22.04], [9.553, 9.516, 23.807], [9.55, 6.02, 23.814], [8.562, 8.044, 18.447], [0.5, 2.321, 19.9], [5.59, 0.763, 23.428], [4.34, 4.27, 21.846], [8.182, 6.016, 22.337], [3.192, 9.581, 20.081], [4.585, 7.698, 19.753], [4.34, 0.763, 21.841], [7.066, 4.265, 22.043], [7.291, 6.09, 18.513], [7.065, 0.764, 22.043], [1.34, 4.219, 18.699], [4.296, 6.023, 23.804], [8.55, 5.989, 20.157], [5.152, 8.834, 15.468], [5.594, 4.265, 23.431], [4.559, 0.803, 19.697], [7.064, 7.765, 22.046], [4.651, 4.32, 19.671], [1.813, 0.763, 22.039], [9.592, 0.764, 21.853], [9.552, 2.514, 23.808], [6.739, 9.515, 23.859], [1.811, 4.267, 22.034], [2.928, 9.512, 22.323], [4.297, 9.516, 23.796], [9.881, 0.628, 19.801], [2.045, 9.421, 18.27], [0.348, 0.763, 23.434], [9.592, 4.267, 21.854], [5.59, 7.764, 23.432], [0.699, 0.52, 18.023], [0.348, 4.264, 23.435], [9.288, 4.604, 14.952], [0.346, 7.762, 23.438], [5.708, 9.585, 19.974], [1.494, 6.009, 23.857], [8.418, 9.596, 20.269], [1.495, 2.516, 23.85], [5.745, 6.023, 20.025], [3.21, 2.53, 20.003], [7.325, 2.514, 18.502], [2.931, 6.014, 22.326], [8.18, 9.515, 22.335], [4.298, 2.515, 23.795], [10.151, 4.289, 19.864], [6.739, 2.514, 23.855], [3.274, 0.735, 18.044], [0.573, 9.438, 19.923], [8.182, 2.514, 22.334], [9.958, 7.793, 19.84], [2.929, 2.516, 22.321], [8.484, 2.554, 20.172], [5.742, 2.462, 19.862], [9.593, 7.761, 21.853], [0.434, 2.716, 16.811], [1.939, 6.011, 18.029], [7.135, 9.56, 18.589], [4.34, 7.763, 21.843], [8.239, 2.629, 16.44], [9.295, 7.815, 16.728], [3.31, 6.399, 16.034], [2.866, 1.224, 15.04], [9.887, 7.453, 15.076], [2.783, 0.533, 10.501], [8.53, 0.707, 18.305], [5.246, 1.999, 14.583], [0.536, 5.444, 16.42], [9.736, 0.813, 16.296], [9.664, 3.906, 16.565], [3.246, 7.823, 13.543], [2.667, 9.173, 16.267], [0.878, 3.587, 13.119], [4.203, 4.816, 15.978], [4.492, 0.305, 16.042], [7.044, 3.368, 14.46], [8.302, 6.338, 16.786], [10.146, 1.472, 14.409], [5.868, 4.748, 15.692], [8.179, 8.645, 13.579], [3.638, 8.022, 15.261]]}, "structure_after_r2SCAN": {"cell_angstrom": [10.5, 10.5, 29.0], "elements": "O O O O Si Si O Si Si Si Si O O Si O O O O Si O O O Si O O O Si Si O Si Si Si Si O O O O Si O O O Si O Si O O O O Si O O O O O O Si Si O Si O O O O O Si O O O O Si O O Hf O O O O O O O O O O O O O O Hf O Hf O Hf O O Hf O O O O O Hf Hf O Hf O O O O O Hf O Hf Hf Hf O Hf O Hf O Hf O O O O O O Hf Hf Hf O Hf O O O Hf Hf Hf O O O O Hf Hf O O Ge O O O O O O O Dy Ge O O O Ge Dy Dy O O O Dy Ge", "tags": "1110011010111111010010010010010001010111011110111000001101001110101001011121111211222112221122121211212122222221122212121212111222121121211211121111111111111111111111", "positions_angstrom": [[3.294, 3.672, 14.83], [0.885, 6.0, 13.612], [9.044, 4.182, 18.046], [1.158, 9.436, 7.218], [10.282, 9.322, 8.024], [6.8, 5.854, 12.339], [6.044, 0.673, 17.769], [3.871, 9.848, 6.532], [10.489, 2.219, 12.958], [7.702, 5.45, 6.484], [3.969, 0.164, 9.426], [4.139, 6.969, 10.884], [1.136, 5.341, 11.074], [10.394, 5.852, 14.827], [6.482, 9.552, 12.633], [8.972, 2.627, 12.438], [6.388, 6.367, 6.285], [9.261, 1.119, 10.38], [8.786, 3.986, 8.877], [4.925, 8.612, 6.362], [10.308, 4.331, 9.197], [4.45, 1.598, 8.854], [5.206, 7.167, 7.045], [5.153, 10.01, 10.301], [5.641, 7.363, 8.61], [8.546, 9.056, 5.444], [3.988, 6.654, 12.474], [4.771, 2.083, 7.341], [7.656, 3.997, 5.75], [1.299, 4.388, 9.774], [1.164, 9.407, 5.606], [3.706, 4.853, 7.941], [9.131, 0.048, 5.847], [4.782, 4.985, 9.169], [3.899, 6.18, 7.005], [7.983, 3.463, 10.162], [9.299, 10.493, 7.477], [8.21, 2.142, 11.05], [7.72, 9.58, 10.279], [5.456, 6.46, 13.106], [9.624, 7.906, 7.564], [9.266, 9.993, 10.662], [3.15, 5.258, 12.655], [6.504, 10.215, 11.175], [3.355, 2.205, 12.472], [0.422, 7.996, 5.198], [1.936, 2.988, 10.309], [6.613, 6.164, 10.749], [5.3, 6.38, 9.853], [3.931, 3.467, 7.109], [6.352, 2.299, 7.208], [4.395, 0.877, 6.298], [0.125, 0.099, 5.141], [2.744, 9.601, 5.348], [8.534, 9.29, 16.074], [2.271, 1.747, 11.31], [9.46, 7.758, 5.928], [9.482, 9.573, 12.194], [7.792, 2.586, 6.555], [8.871, 6.288, 5.708], [6.761, 4.281, 12.601], [6.84, 1.344, 11.389], [8.072, 6.613, 12.935], [8.246, 1.367, 5.565], [3.661, 2.24, 14.07], [8.867, 2.793, 7.766], [0.899, 1.272, 12.026], [2.251, 5.004, 8.639], [7.91, 5.144, 8.089], [1.56, 4.973, 12.575], [3.472, 9.816, 8.12], [10.36, 9.378, 9.629], [1.858, 2.221, 18.165], [3.113, 7.568, 18.259], [1.563, 9.427, 23.682], [6.107, 7.694, 18.094], [0.471, 7.864, 17.552], [6.392, 4.206, 18.173], [3.308, 5.785, 19.962], [6.805, 5.928, 23.684], [0.635, 6.102, 19.504], [3.698, 4.405, 17.569], [1.877, 7.676, 21.865], [9.62, 9.431, 23.632], [9.617, 5.936, 23.639], [8.587, 7.949, 18.3], [0.548, 2.233, 19.723], [5.658, 0.679, 23.253], [4.408, 4.186, 21.672], [8.25, 5.932, 22.162], [3.253, 9.505, 19.916], [4.638, 7.613, 19.577], [4.407, 0.679, 21.667], [7.133, 4.181, 21.869], [7.335, 5.992, 18.342], [7.132, 0.68, 21.868], [1.407, 4.13, 18.552], [4.363, 5.939, 23.63], [8.603, 5.907, 19.994], [5.191, 8.732, 15.409], [5.661, 4.18, 23.256], [4.611, 0.717, 19.518], [7.131, 7.68, 21.871], [4.708, 4.231, 19.505], [1.88, 0.679, 21.865], [9.66, 0.68, 21.678], [9.619, 2.43, 23.633], [6.806, 9.43, 23.684], [1.878, 4.182, 21.859], [2.995, 9.428, 22.148], [4.364, 9.431, 23.622], [9.944, 0.538, 19.627], [2.087, 9.336, 18.096], [0.415, 0.678, 23.26], [9.659, 4.182, 21.68], [5.657, 7.68, 23.257], [0.743, 0.426, 17.863], [0.416, 4.179, 23.26], [9.339, 4.549, 14.807], [0.413, 7.677, 23.263], [5.764, 9.509, 19.807], [1.562, 5.925, 23.683], [8.469, 9.517, 20.1], [1.562, 2.432, 23.676], [5.799, 5.94, 19.855], [3.262, 2.438, 19.852], [7.366, 2.425, 18.344], [2.998, 5.93, 22.151], [8.248, 9.43, 22.161], [4.365, 2.431, 23.621], [10.209, 4.206, 19.684], [6.806, 2.43, 23.68], [3.327, 0.653, 17.873], [0.622, 9.351, 19.782], [8.25, 2.43, 22.159], [10.01, 7.707, 19.66], [2.997, 2.432, 22.146], [8.537, 2.488, 20.006], [5.799, 2.368, 19.711], [9.66, 7.677, 21.678], [0.46, 2.633, 16.687], [1.993, 5.905, 17.847], [7.182, 9.477, 18.414], [4.407, 7.678, 21.669], [8.278, 2.548, 16.302], [9.309, 7.753, 16.581], [3.366, 6.301, 15.909], [2.885, 1.114, 14.912], [9.939, 7.408, 14.957], [2.764, 0.482, 10.456], [8.576, 0.636, 18.153], [5.256, 1.913, 14.462], [0.561, 5.378, 16.31], [9.767, 0.717, 16.158], [9.695, 3.817, 16.399], [3.266, 7.776, 13.447], [2.692, 9.078, 16.134], [0.94, 3.554, 13.073], [4.263, 4.719, 15.824], [4.549, 0.229, 15.886], [7.084, 3.205, 14.275], [8.303, 6.284, 16.608], [10.117, 1.489, 14.316], [5.925, 4.601, 15.54], [8.174, 8.614, 13.526], [3.678, 7.936, 15.145]]}, "notes_on_the_results": {"known_limit": "Where our DFT code holds a lanthanide's 4f shell in the core, it uses pslibrary's PAW files with an added f projector. That projector was set by agreement with VASP, so a repeat in VASP isn't wholly independent. "}, "run_times": ["melt and quench of 2 cells with the learned potential PET-MAD, 64 runs (166 atoms): 1,964 to 5,375 s each on 4 vCPUs (AMD EPYC, Intel Xeon).", "r²SCAN relaxation in our DFT code, 128 runs (166 atoms): 105 to 1,311 s each on 16 vCPUs (AMD EPYC, Intel Xeon).", "HSE06 single point in our DFT code, 4 runs (166 atoms): 472 to 553 s each on 16 vCPUs (AMD EPYC)."]}